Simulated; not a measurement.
{"formula": "Pd6AlSb2", "space_group": "P-62m", "property": "orbital make-up of the electronic states", "method": {"name": "r²SCAN, with Löwdin's projections of the states", "program": "our DFT code", "known_error": "In our tests on 61 crystals, our DFT code and VASP agreed within 0.05 eV on a centre and 1 point on a share nine times in ten, but another choice of orbitals often changes a share by 10 to 60% of itself, and typically moves a centre by 0.1 eV, or by 0.3 for an early metal's d and 0.7 for a metal's p."}, "notes": ["Our DFT code projects the states on free atoms' orbitals, made orthogonal by Löwdin's method, and our own script averages over energy, so counts and shares are approximate.", "A shell's centre is the mean energy of the middle 80% of its filled states, over all its element's atoms, and its marks are the means around their 10% and 90% points. Its count includes its share of the bonds, so a formally empty shell has one too.", "Energies are from the Fermi level, and states are counted down to −12 eV, or −17 for Al 3p, Sb 5s and Sb 5p. A shell may have gaps between its marks, so its centre is a mean and needn't be a level. Weight in a distant band can pull a mark far out, and the centre too.", "Densities of states are of both spins, and are converged to about 5%, except beside narrow peaks and in dips. Those at the Fermi level are averaged over about 0.1 eV, so beside a steep edge they take in its tail.", "The rest of the states lies in shells that aren't named, such as most elements' outer s, or in no orbital, as between the atoms. Most metals' empty p shells aren't projected on, so their neighbours' counts and shares take in part of that weight.", "These states are calculated without spin–orbit coupling, which would split Sb 5p."], "structure": {"cell": {"a": 7.04, "c": 3.447}, "sites": [["Pd", "3f", 0.3779, 0, 0], ["Pd", "3g", 0.7415, 0, 0.5], ["Al", "1a", 0, 0, 0], ["Sb", "2d", "1/3", "2/3", 0.5]], "relaxed_in": "r²SCAN", "starting_structure": "a calculated one from the Alexandria database"}, "values": {"filled_shells": {"Pd 4d": {"electrons_per_atom": 9.4, "centre_eV": -3.35, "lower_mark_eV": -5.3, "upper_mark_eV": -1.8}, "Al 3p": {"electrons_per_atom": 2.1, "centre_eV": -3.98, "lower_mark_eV": -6.4, "upper_mark_eV": -0.9}, "Sb 5s": {"electrons_per_atom": 1.6, "centre_eV": -10.28, "lower_mark_eV": -11.8, "upper_mark_eV": -2.8}, "Sb 5p": {"electrons_per_atom": 3.3, "centre_eV": -4.48, "lower_mark_eV": -6.5, "upper_mark_eV": -0.9}}, "states_at_the_fermi_level_per_eV_per_atom": 0.18, "mean_states_per_eV_per_atom_in_ranges_from_the_fermi_level": {"−1.5 to 0 eV": 0.37, "−0.3 to 0 eV": 0.2, "0 to 0.3 eV": 0.19, "0 to 1.5 eV": 0.31}, "shares_at_the_fermi_level_percent": {"Pd 4d": 43, "Sb 5p": 31, "Sb 5s": 9, "Al 3p": 7, "the rest": 10}, "states_at_the_fermi_level_per_eV_per_atom_of_its_element": {"Pd 4d": 0.11, "Al 3p": 0.11, "Sb 5s": 0.068, "Sb 5p": 0.25}}, "ground_state": {"method": "r²SCAN", "program": "our DFT code", "energy_above_hull_meV_per_atom": 0, "magnetic_order": "none"}, "notes_on_the_results": {"notes": ["Within 1.5 eV of the Fermi level the density of states, per eV and atom and averaged over about 0.1 eV, is highest (0.78) at the lower end of that range. Within 1.5 eV of the Fermi level it is lowest (0.17) at +0.05 eV."]}, "run_times": {"this_property": ["Our DFT code, r²SCAN single point with density of states (9 atoms, 360 k-points, 2,299-point k-mesh for the density of states): 23 s on 16 vCPUs (AMD EPYC)."]}}